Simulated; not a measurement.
{"formula": "La2AgZn4Al3", "space_group": "P-4m2", "property": "electric field gradients and quadrupole couplings", "method": {"name": "r²SCAN", "program": "dft", "known_error": "In our tests on 74 crystals, 83 quadrupole couplings of various elements lay typically 10% from the measured ones, and within 25% four times in five, though small ones can be far off."}, "notes": ["The gradients are for atoms at rest. Vzz is the tensor's principal value of largest size. A coupling is the size of eQVzz/h, for the isotope's tabulated quadrupole moment Q (Stone, IAEA, INDC(NDS)-0833, 2021). A site's number counts its element's sites in the structure's order.", "At La, Ag, Zn1, Zn2 and Zn3, a coarser mesh of k-points may change the gradient by up to a quarter, or by 0.04 × 10²¹ V/m² where it is small."], "values": {"sites": {"La": {"Vzz_1e21_V_per_m2": 5.36, "asymmetry": 0.38, "isotope": "139La", "quadrupole_coupling_size_MHz": 26.7, "highest_NQR_line_MHz": 5.63}, "Ag": {"Vzz_1e21_V_per_m2": 0.2, "asymmetry": 0.0}, "Zn1": {"Vzz_1e21_V_per_m2": -4.45, "asymmetry": 0.0, "isotope": "67Zn", "quadrupole_coupling_size_MHz": 13.1, "highest_NQR_line_MHz": 3.94}, "Zn2": {"Vzz_1e21_V_per_m2": -3.63, "asymmetry": 0.0, "isotope": "67Zn", "quadrupole_coupling_size_MHz": 10.7, "highest_NQR_line_MHz": 3.21}, "Zn3": {"Vzz_1e21_V_per_m2": -1.03, "asymmetry": 0.53, "isotope": "67Zn", "quadrupole_coupling_size_MHz": 3.04, "highest_NQR_line_MHz": 0.868}, "Al1": {"Vzz_1e21_V_per_m2": -1.37, "asymmetry": 0.0, "Vzz_axis": "along c", "isotope": "27Al", "quadrupole_coupling_size_MHz": 4.86, "highest_NQR_line_MHz": 1.46}, "Al2": {"Vzz_1e21_V_per_m2": 0.4, "asymmetry": 0.15, "Vzz_axis": "along c (towards a neighbouring Zn)", "isotope": "27Al", "quadrupole_coupling_size_MHz": 1.41, "highest_NQR_line_MHz": 0.42}}}, "structure": {"cell": {"a": 4.365, "c": 10.622}, "sites": [["La", "2g", 0, 0.5, 0.2561], ["Ag", "1a", 0, 0, 0], ["Zn", "1c", 0.5, 0.5, 0.5], ["Zn", "1d", 0, 0, 0.5], ["Zn", "2g", 0, 0.5, 0.8655], ["Al", "1b", 0.5, 0.5, 0], ["Al", "2g", 0, 0.5, 0.6295]], "relaxed_in": "r²SCAN", "starting_structure": "a calculated one from the Alexandria database"}, "ground_state": {"method": "r²SCAN", "program": "dft", "energy_above_hull_meV_per_atom": 39, "magnetic_order": "none"}, "notes_on_the_results": {"notes": ["By Löwdin's projections, Al1's p orbital along the axis of Vzz holds 1.00 electrons, and the two across it 0.98 each on average; Al2's p orbital along the axis of Vzz holds 1.00 electrons, and the two across it 1.00 each on average. These counts move charge from anions to cations, so they compare only between sites with like neighbours, and to about 0.03 electron. In our tests an imbalance of under 0.2 electron followed the gradient poorly."]}, "run_times": {"this_property": ["r²SCAN single point with electric field gradients, 2 runs (10 atoms): 16 s (968 k-points) and 24 s (1,960 k-points) on 16 vCPUs (AMD EPYC).", "r²SCAN single point (10 atoms, 432 k-points): 31 s on 4 vCPUs (AMD EPYC).", "Together these used 13 vCPU-minutes."]}}